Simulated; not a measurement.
{"formula": "Hf2Pd8P", "space_group": "Immm", "property": "plasma frequency and Fermi velocity", "method": {"name": "r²SCAN", "program": "The DFT code and BoltzTraP2 26.3.1", "known_error": "In our tests on 28 metals, its plasma frequencies missed the measured ones by 13% in the median and were mostly too high, most of all in the magnets Fe and FeSn, at 1.7 and 2.6 times the measured."}, "notes": ["BoltzTraP2 interpolated the bands from 192 irreducible k-points. The sums over the Fermi surface are at 300 K, without spin–orbit coupling. The plasma frequency is Drude's, unscreened. All electrons are taken to have one mean free path λ, which isn't calculated. Correlations that make electrons heavier are left out."], "values": {"plasma_frequency_eV": 3.12, "rms_fermi_velocity_1e5_m_per_s": 4.89, "resistivity_times_mean_free_path_1e-16_ohm_m2": 27.2, "lowest_plasma_frequency_eV": 1.93, "highest_plasma_frequency_eV": 4.23, "resistivity_times_mean_free_path_along_best_axis_1e-16_ohm_m2": 16.1, "resistivity_times_mean_free_path_along_worst_axis_1e-16_ohm_m2": 59.0}, "structure": {"cell": {"a": 4.597, "b": 5.633, "c": 13.456}, "sites": [["Hf", "4i", 0, 0, 0.188], ["Pd", "4g", 0, 0.255, 0], ["Pd", "4j", 0.5, 0, 0.3084], ["Pd", "8l", 0, 0.2565, 0.3708], ["P", "2c", 0.5, 0.5, 0]], "relaxed_in": "r²SCAN", "starting_structure": "a calculated one from the Alexandria database"}, "ground_state": {"method": "r²SCAN", "program": "dft", "energy_above_hull_meV_per_atom": 63, "magnetic_order": "none"}, "notes_on_the_results": {"notes": ["The plasma frequency is 4.23 eV along a, 2.76 along b and 1.93 along c, with a root mean square of 3.12. On their own k-mesh, these sums have 0.25 states per eV and atom at the Fermi level.", "The resistivity times λ is 16.1 × 10⁻¹⁶ Ω m² along a, 32.0 along b and 59.0 along c, with a harmonic mean of 27.2."]}, "run_times": {"this_property": ["r²SCAN single point with band energies, 3 runs (11 atoms, 240 k-points): from 9 s (bands at 79 k-points) to 24 s (bands at 320 k-points) on 16 vCPUs (Intel Xeon), summing to 44 s.", "BoltzTraP2, band interpolation and Boltzmann transport, 2 runs (11 atoms, 4 bands): 3 s (79 irreducible k-points) and 3 s (192 irreducible k-points) on 4 vCPUs (Intel Xeon).", "Together these used 12 vCPU-minutes."]}}